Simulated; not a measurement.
{"property": "core-level binding energies and their shifts (XPS)", "surface": "hydroxylated α-Al₂O₃(0001), with 15.3 bridging OH per nm²", "species": "What this step leaves on the surface.", "step": "First ligand exchange, on hydroxylated α-Al₂O₃(0001), with 15.3 bridging OH per nm²: GaMe₃ binds at O–H and loses Me as CH₄", "equation": "O–H* + GaMe₃ → O–GaMe₂* + CH₄", "notation": "A star marks what is bound to the surface. Me is methyl.", "molecules": ["GaMe₃, trimethylgallium (TMGa)", "CH₄, methane"], "structure_from": "r²SCAN+rVV10 in our DFT code relaxed it, after a search with a learned potential. In that functional the step's energy is -1.56 eV, where a negative one is downhill. That doesn't show that the step occurs, and the product may have lower forms.", "series": ["Core levels after a step on several surfaces: GaMe₃ binds at X–H and loses Me as CH₄, changing the surface", "Core levels after a step on hydroxylated α-Al₂O₃(0001), with 15.3 bridging OH per nm²: MMe₃ binds at O–H and loses Me as CH₄, changing the central atom M", "Core levels after a step on hydroxylated α-Al₂O₃(0001), with 15.3 bridging OH per nm²: GaL₃ binds at O–H and loses L as HL, changing the ligand L", "Core levels after a step on hydroxylated α-Al₂O₃(0001), with 15.3 bridging OH per nm²: GaMe₃ loses one Me after another, the first as it arrives from the gas, changing the number of ligands already lost"], "slab": "The slab was cut from the bulk crystal, with 4 Al–O₃–Al layers, of which the lowest is held. Each outer Al was replaced by three H. Its back is bare and relaxed. Here its cell has 49 Al, 84 O, 26 H, Ga and 2 C in all, on 1.37 nm², which makes 0.73 of the added species per nm².", "definition": "A binding energy is the energy that takes one electron out of that atom's core shell, with the other electrons relaxed and the nuclei held, as in the main line of an X-ray photoelectron spectrum (XPS). It counts from the clean face's vacuum level, with the substrate's own lines held where they are on the clean face, as spectra are aligned in practice. A measured spectrum counts from the sample's Fermi level, and so lies several eV lower, so it's the distances between the lines here, the substrate's included, that compare with one. A shift is this line less the other, so that a positive one is a higher binding energy. Its initial-state part is the change in the depth of the shell's Kohn–Sham level without a hole, and its final-state part is the rest, which is negative where the hole is better screened. Satellites, multiplets and vibrations are left out.", "method": "Plane-wave PAW DFT in VASP 6.6.1, in r²SCAN, HSE06 and PBEsol, all on that one structure, with a cutoff of 450 eV, real-space projectors, Gaussian smearing of 0.05 eV, the Γ point, and the Coulomb kernel cut off across the vacuum. The PAW files are Al_GW, O, H, Ga_d and C. Each energy is the difference of two self-consistent total energies, with and without the hole (ΔSCF). The hole is spherical and has no spin, and the rest of the core is frozen. The runs have no spin. The electron leaves the slab. Our own classical correction turns the thin slab, with a hole in every cell, into a thick solid with one hole. It treats the hole as a charge in a layered dielectric (after Komsa and Pasquarello, Phys. Rev. Lett. 110, 095505, 2013), whose permittivity is the slab's own answer to a field in r²SCAN. With a hole the bands' fillings are held, with few or no empty bands, so VASP's warnings of too few bands and of their order are expected. The energy is minimised until a step gains under 3 meV, or for at most 16 steps (twice, if those still gain over 30), in PBEsol from the ground state's orbitals, and then in each other functional from the last one's. That aims at the state which grows out of the ground state, though where the hole pulls an empty level down, electrons can drift into it. Charges are Bader's, from critic2, and count the hole's own. They're only a rough guide to a shift, since a hole makes its atom's basin swell, and the border between two atoms of one element moves easily. So a species' gain of Bader electrons overstates what the hole draws from the slab, most of all where its atom is bonded to the surface. A bond here is a distance within about 0.4 Å of the sum of two covalent radii.", "scale": "The calculation gives only differences, so each functional is made to match one measured line of each element, which no shift depends on: Ga 2p3/2 at 1116.4 eV from the Fermi level in gallium (as given by the X-Ray Data Booklet), with HSE06 made to match r²SCAN on GaMe3 gas instead; C 1s at 290.84 eV in CH4 gas (as given by Wang and Chong, 2025); O 1s at 539.9 eV in H2O gas (as given by Ozaki et al., 2016); Al 2p3/2 at 72.7 eV from the Fermi level in aluminium (as given by Preobrajenski et al., 2021), with HSE06 made to match r²SCAN on AlCl3 gas instead. ", "known_errors": "Our lab check was on OH, water and small molecules on oxides, half of them on TiO₂. r²SCAN missed 14 measured shifts between two lines of one element in one sample by 0.30 eV on average, or 11% of their mean size (HSE06 by 0.31 eV and PBEsol by 0.29 eV), and by 1.1 at most, and had the right sign in 14 of the 14 of 0.2 eV or more. It missed 4 distances between lines of unlike elements by 0.34 eV on average, or 0.16% (HSE06 by 0.26 eV and PBEsol by 0.53 eV), and by 0.5 at most. That met our own marks. It had no case like this one, with such a species on this sort of substrate, so these values' errors may be larger. The scale of Ga and Al is set in a metallic crystal, and carries over to other materials less well. On such scales r²SCAN's binding energies of gases were off from measurements by -0.1 to +0.1 eV for Sn, -1.2 to -0.3 eV for Ti, -1.1 to -0.3 eV for Cr, +0.3 to +0.4 eV for Fe and +0.2 to +0.9 eV for Co (at most 0.3%), and no other element was tested. A distance between such a line and another element's has that error too, and shifts between like compounds should be surer. On the molecules by which we chose the PAW files, r²SCAN's shifts differed on average from those of all-electron PySCF, whose whole core relaxes, by 0.04 eV for Ga (2%; 4 molecules; 0.29 eV in the final-state part alone), 0.05 eV for C (1%; 10 molecules; 0.03 eV in the final-state part alone), 0.03 eV for O (2%; 8 molecules; 0.05 eV in the final-state part alone) and 0.15 eV for Al (6%; 6 molecules; 0.09 eV in the final-state part alone). In tests on a few insulators and semiconductors, a line moved by 0.03 eV on average and 0.16 at most with the holes twice as far apart, at the same coverage (21 holes, in PBEsol); by 0.03 eV on average and 0.10 at most with a thicker slab (9 holes, in PBEsol); by 0.01 eV on average and 0.08 at most with a finer k-mesh (15 holes, in PBEsol); by 0.03 eV on average and 0.13 at most with a cutoff of 600 eV and exact projectors (9 holes, in r²SCAN). Between our thin slabs of one compound, the distance of the substrate's own lines from each other varies by up to about 0.4 eV (0.7 in SrTiO₃). No shift of a surface species from a free molecule was checked against measurements, and such a one also has the error of the face's vacuum level. The lines are for this coverage, and include the field of the species in the other cells. In three PBEsol tests outside metals, a quarter of the coverage moved a line by 0.14 to 0.37 eV, or 14 to 27% of the species' change to the vacuum level. A line also depends on its structure: bonds 0.02 Å shorter moved one molecule's Hf 4f by 0.22 eV.", "substrate": {"about": "Its own lines are of a hole on one atom near the clean slab's middle, which is only 4 Å under its outermost atoms, moved by their initial-state shifts to the mean of that element's atoms there.", "binding_energy_eV": {"Al 2p3/2": {"r²SCAN": 77.52, "HSE06": 77.42, "PBEsol": 77.28}, "O 1s": {"r²SCAN": 534.24, "HSE06": 534.16, "PBEsol": 534.34}}, "standard_deviation_of_those_atoms'_levels_in_r²SCAN_eV": {"Al": 0.13, "O": 0.04}, "electronic_permittivity_in_the_slab's_middle_in_r²SCAN": 3.1, "change_of_the_vacuum_level_from_the_clean_face's_in_r²SCAN_eV": 0.55}, "lines": [{"line": "Ga 2p3/2", "atom": "Ga1", "which_is": "Ga in C2H6Ga, bonded to 2 C, and to 2 O of the surface", "atoms_like_it_with_itself": 1, "bond_lengths_ang": {"C": [1.97, 1.99], "surface O": [1.86, 2.11]}, "height_over_the_clean_face's_outermost_heavy_atom_ang": 1.6, "binding_energy_eV": {"r²SCAN": 1120.95, "HSE06": 1120.97, "PBEsol": 1120.82}, "shifts": [{"from": "free GaMe3's Ga bonded to 3 C", "eV": {"r²SCAN": -2.2, "HSE06": -2.18, "PBEsol": -2.25}, "initial-state_part_in_r²SCAN_eV": -1.43, "final-state_part_in_r²SCAN_eV": -0.77}], "in_r²SCAN": {"bader_charge_without_and_with_the_hole_e": [1.53, 1.84], "species'_gain_of_bader_electrons_with_the_hole": 0.25, "correction_for_the_hole's_images_already_included_eV": 2.43}}, {"line": "C 1s", "atom": "C2", "which_is": "C in C2H6Ga, bonded to 3 H and Ga", "atoms_like_it_with_itself": 2, "bond_lengths_ang": {"H": [1.09, 1.09, 1.09], "Ga": [1.97]}, "height_over_the_clean_face's_outermost_heavy_atom_ang": 2.7, "binding_energy_eV": {"r²SCAN": 287.59, "HSE06": 287.6, "PBEsol": 287.67}, "shifts": [{"from": "free GaMe3's C bonded to 3 H and Ga", "eV": {"r²SCAN": -1.99, "HSE06": -1.99, "PBEsol": -2.01}, "initial-state_part_in_r²SCAN_eV": -1.08, "final-state_part_in_r²SCAN_eV": -0.91}], "in_r²SCAN": {"bader_charge_without_and_with_the_hole_e": [-0.41, -1.21], "species'_gain_of_bader_electrons_with_the_hole": 0.14, "range_of_the_like_atoms'_initial-state_shifts_from_this_one_eV": [0.0, 0.25], "correction_for_the_hole's_images_already_included_eV": 2.55}}, {"line": "O 1s", "atom": "O3", "which_is": "surface O bonded to H and 2 Al, and to Ga of the species", "atoms_like_it_with_itself": 1, "bond_lengths_ang": {"H": [0.98], "Al": [1.87, 2.04], "species Ga": [2.11]}, "hydrogen_bonds": ["donated to O, 2.18 Å from the H", "donated to O, 2.09 Å from the H"], "height_over_the_clean_face's_outermost_heavy_atom_ang": 0.1, "binding_energy_eV": {"r²SCAN": 536.08, "HSE06": 536.01, "PBEsol": 536.06}, "shifts": [{"from": "the substrate's own line", "eV": {"r²SCAN": 1.84, "HSE06": 1.86, "PBEsol": 1.72}, "initial-state_part_in_r²SCAN_eV": 1.4, "final-state_part_in_r²SCAN_eV": 0.44}], "in_r²SCAN": {"bader_charge_without_and_with_the_hole_e": [-1.49, -0.92], "correction_for_the_hole's_images_already_included_eV": 2.23}}, {"line": "O 1s", "atom": "O4", "which_is": "surface O bonded to 2 Al, and to Ga of the species", "atoms_like_it_with_itself": 1, "bond_lengths_ang": {"Al": [1.79, 1.89], "species Ga": [1.86]}, "hydrogen_bonds": ["accepted from O, 2.14 Å from the H"], "height_over_the_clean_face's_outermost_heavy_atom_ang": 0.0, "binding_energy_eV": {"r²SCAN": 533.77, "HSE06": 533.71, "PBEsol": 533.92}, "shifts": [{"from": "the substrate's own line", "eV": {"r²SCAN": -0.47, "HSE06": -0.45, "PBEsol": -0.42}, "initial-state_part_in_r²SCAN_eV": -0.52, "final-state_part_in_r²SCAN_eV": 0.05}], "in_r²SCAN": {"bader_charge_without_and_with_the_hole_e": [-1.52, -0.88], "correction_for_the_hole's_images_already_included_eV": 2.25}}], "agreement_of_the_functionals": {"shifts_whose_sign_they_agree_on": 4, "shifts_whose_sign_they_disagree_on": 0, "their_mean_span": "0.07 eV, or 4% of the shifts' mean size"}, "clean_face's_top_atoms'_binding_energies_in_r²SCAN_eV": ["O bonded to H and 2 Al, 0.0 Å deep: 535.89", "O bonded to 4 Al, 2.2 Å deep: 534.48"], "structure": {"about": "In Å, with z along the outward normal. The atoms with lines are numbered, and the rest of the species and the slab's nearest atoms follow.", "cell_ang": [[12.576, 0.0, 0.0], [-6.288, 10.891, 0.0], [0.0, 0.0, 21.0]], "atoms": ["Ga1 0.00 0.00 0.00", "C2 -0.15 1.60 1.14", "O3 1.52 0.14 -1.46", "O4 -0.98 -0.17 -1.57", "H 0.63 2.32 0.93", "H -0.12 1.33 2.20", "H -1.11 2.10 0.94", "C 0.21 -1.67 1.06", "H 1.24 -2.03 1.10", "H -0.08 -1.46 2.09", "H -0.43 -2.48 0.69", "H 2.23 0.80 -1.39", "Al -2.51 0.21 -2.43", "Al 1.95 -1.35 -2.50", "Al 0.11 0.73 -2.82", "H 1.10 -2.72 -0.77", "H -1.30 -2.29 -1.56", "H -0.79 2.70 -1.44", "O 0.02 2.21 -1.63", "O -1.43 1.17 -3.74", "H -3.26 -1.21 -0.75", "O 0.59 -0.87 -3.73", "O 0.82 -2.48 -1.65", "H 0.08 -4.68 -0.73", "O -2.24 -1.24 -3.73", "H -2.43 2.47 -1.46", "O -3.66 -0.92 -1.58", "O 3.07 -0.39 -3.71", "O 3.48 -1.83 -1.64", "O -3.03 1.72 -1.55", "H 2.74 3.09 -0.73", "O -2.04 -2.92 -1.58", "O 1.35 1.85 -3.73", "H 3.66 -1.61 -0.72", "O 2.63 2.84 -1.64"]}, "run_times": ["the ground state of a slab in VASP, in PBEsol and then r²SCAN and then HSE06, with its answer to a field (162 atoms): 1,719 s on 16 vCPUs (AMD EPYC).", "a core hole of a slab in VASP, in PBEsol and then r²SCAN and then HSE06, 4 runs (162 atoms): 870 to 1,608 s each on 16 vCPUs (AMD EPYC, Intel Xeon)."]}